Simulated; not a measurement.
{"formula": "CoIn2Te4", "space_group": "I-42m", "property": "electric field gradients and quadrupole couplings", "method": {"name": "r²SCAN+rVV10", "program": "dft", "known_error": "In our tests on 74 crystals, none a known magnet or with a U, 83 quadrupole couplings lay typically 10% from the measured ones, but small ones can be far off, and in four salts with nearly degenerate d orbitals Fe's Mössbauer splittings were mostly 1.6 to 3 times too large."}, "notes": ["The gradients are for atoms at rest. Vzz is the tensor's principal value of largest size. A coupling is the size of eQVzz/h, for the isotope's tabulated quadrupole moment Q (Stone, IAEA, INDC(NDS)-0833, 2021).", "Spin–orbit coupling is left out, which can move the gradients at and beside In and Te. In our tests it moved some heavy elements' by next to nothing, and Bi's in Bi₂Se₃ by over half.", "The gradients are those of the magnetic state, whose order, uneven filling of the orbitals or slight distortion can give a site a gradient or an asymmetry that the structure's symmetry forbids. Where it makes a site's atoms differ, the largest is given. An NQR line leaves out the hyperfine field of that order, which would split it.", "The remaining notes are on the crystal's structure and ground state.", "Without a U, the gap in r²SCAN+rVV10 of a compound with moments on an open d shell can be several times too narrow.", "r²SCAN+rVV10 can choose the wrong magnetic order, or give one to a crystal that really has none.", "r²SCAN puts the magnetic metals Cr, Fe and Co too low in energy beside many of their compounds, so this crystal's energy above the hull may be too high."], "structure": {"cell": {"a": 6.189, "c": 12.114}, "sites": [["Co", "2a", 0, 0, 0], ["In", "4d", 0, 0.5, 0.25], ["Te", "8i", 0.2417, 0.2417, 0.3949]], "relaxed_in": "r²SCAN+rVV10", "starting_structure": "a calculated one from the Alexandria database"}, "values": {"sites": {"Co": {"Vzz_1e21_V_per_m2": 0.147, "asymmetry": 0.52, "isotope": "59Co", "quadrupole_coupling_size_MHz": 1.49, "highest_NQR_line_MHz": 0.311}, "In": {"Vzz_1e21_V_per_m2": -1.49, "asymmetry": 0.02, "Vzz_axis": "along c", "isotope": "115In", "quadrupole_coupling_size_MHz": 27.9, "highest_NQR_line_MHz": 4.65}, "Te": {"Vzz_1e21_V_per_m2": -29.2, "asymmetry": 0.45}}}, "ground_state": {"method": "r²SCAN+rVV10", "program": "dft", "energy_above_hull_meV_per_atom": 43, "magnetic_order": "antiferromagnetic"}, "notes_on_the_results": {"notes": ["Among the atoms of In, Vzz lies along 2 different directions.", "By Löwdin's projections, In's p orbital along the axis of Vzz holds 0.60 electrons, and the two across it 0.58 each on average. These counts move charge from anions to cations, so they compare only between sites with like neighbours, and to about 0.03 electron. In our tests an imbalance of under 0.2 electron followed the gradient poorly."]}, "run_times": {"this_property": ["r²SCAN+rVV10 single point with electric field gradients (14 atoms, 108 k-points, spin-polarised): 77 s on 16 vCPUs (AMD EPYC).", "r²SCAN+rVV10 single point (14 atoms, 108 k-points, spin-polarised): 1.9 min on 16 vCPUs (AMD EPYC).", "Together these used 52 vCPU-minutes."]}}